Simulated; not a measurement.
{"formula": "Pd2Bi", "space_group": "Cmc2_1", "property": "optical response and colour of a metal", "method": {"name": "r²SCAN", "program": "dft", "known_error": "In our tests on 21 metals, its reflectance near 633 nm missed the measured one by 4 percentage points in the median, but by 19 to 28 in copper, TiN and AuAl₂, and in an earlier test by 38 in VN."}, "notes": ["The spectrum is that of independent particles, without local fields or spin–orbit coupling. The free electrons' damping isn't calculated, but taken as 0.1 eV. The transitions between bands are smeared by 0.1 eV, and their lifetimes, which would smooth peaks and dips, are left out.", "A reflectance is a flat surface's at normal incidence, and the colour is that of its mirror reflection in daylight. They and ε are means over polarisations. The film is free-standing and has that mean ε, and the sunlight is AM1.5G. The sphere is far smaller than the wavelength, and a value for a range is a mean over photon energy.", "The lowest plasmon is taken as the first energy at which ε₁ rises through zero with an ε₂ under 2, or under 5 if that zero is sharp."], "caution": "The crystal's structure or ground state is in some doubt; see the notes after the results.", "structure": {"cell": {"a": 3.513, "b": 18.215, "c": 7.138}, "sites": [["Pd", "4a", 0, 0.0436, 0], ["Pd", "4a", 0, 0.1746, 0.4037], ["Pd", "4a", 0, 0.3318, 0.5604], ["Pd", "4a", 0, 0.4122, 0.1881], ["Bi", "4a", 0, 0.2065, 0.7829], ["Bi", "4a", 0, 0.4446, 0.8161]], "relaxed_in": "r²SCAN", "starting_structure": "a calculated one from the Alexandria database"}, "values": {"unscreened_plasma_energy_of_free_electrons_eV": 3.04, "polarisation_of_plasmon_and_onset": "none, as they are those of the mean ε", "lowest_plasmon_eV": null, "interband_onset_eV": null, "reflectance_percent": {"450 nm": 53, "550 nm": 58, "633 nm": 61, "650 nm": 61}, "permittivity_at_633_nm": {"ε1": -6.5, "ε2": 19}, "interband_ε2": {"0.5 eV": 112, "0.75 eV": 73, "1 eV": 50, "1.25 eV": 36, "1.5 eV": 27, "2 eV": 19, "3 eV": 10, "5 eV": 7.6}, "plasmonic_quality_−ε1/ε2_at_633_nm": 0.34, "colour_CIELAB": {"L*": 81, "a*": 1, "b*": 5, "C*": 5}, "sunlight_absorbed_by_an_opaque_piece_percent": 37, "daylight_through_a_10_nm_film_percent": 26, "width_of_hyperbolic_range_eV": 0.0, "absorption_of_a_small_sphere_in_water_um2_per_um3": {"400 to 700 nm": 19, "700 to 1350 nm": 4.4}, "mean_interband_ε2_from_800_to_2500_nm": 55}, "ground_state": {"method": "r²SCAN", "program": "dft", "energy_above_hull_meV_per_atom": 44, "magnetic_order": "none"}, "notes_on_the_results": {"notes": ["The free electrons' plasma energy is 3.04 eV (3.0 along a, 3.1 along b and 3.0 along c). The mean ε₁ first rises through zero at 0.24 eV, but with an ε₂ of 211 that is too damped to count as a plasmon. The mean ε has no plasmon up to 24 eV.", "The mean ε₂ of the transitions between bands is already over 1 at 0.3 eV, the lowest energy that is looked at, so no onset is given.", "At 633 nm, depending on the polarisation, it reflects 62% along a, 58% along b and 62% along c, a contrast of 3 points by the unrounded values.", "The absorption of a small sphere of it in water has no strong, clear peak between 0.5 and 5 eV, but rises to 65 μm² per μm³ by 5 eV. The sphere's plasmon needs ε₁ near −3.5 and a small ε₂.", "From 4.18 eV to 4.47 eV, ε₁ is negative for one polarisation and positive for another, and that is the widest of several such stretches. But to count as hyperbolic it has to be larger in size than ε₂ in both, and no such range is 0.05 eV wide. Within that stretch it comes nearest at 4.32 eV, where ε is 0.68 + 8.4i along a, −1.7 + 7.9i along b and −1.1 + 8.9i along c.", "The remaining notes are on the crystal's structure and ground state.", "Another structure of this formula, one from Alexandria in space group I4/mmm, lies 13 meV per atom below the crystal."]}, "run_times": {"this_property": ["r²SCAN single point with independent-particle optics (12 atoms, 288 k-points, 210 bands, k·p interpolation between the k-points): 8.0 min on 4 vCPUs (Intel Xeon)."]}}